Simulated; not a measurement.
{"formula": "GaAs", "crystal": "GaAs", "space_group": "F-43m", "property": "how much a point defect lowers the lattice thermal conductivity", "of": {"defect": "Hf on Ga's site", "site": "4a (0, 0, 0)", "charge": 1, "unpaired_electrons": 0, "guest's_distance_from_that_site_in_r²SCAN_Å": 0.0, "masses_amu": {"Hf": 178.5, "Ga": 69.7}, "1e20_per_cm3_as_percent_of_the_atoms": 0.23}, "series": ["Defects on Ga's site in GaAs, at a charge of +1, as scatterers of heat", "Hf on Ga's site in GaAs, at each charge, as a scatterer of heat", "Hf on Ga's site in different crystals, at a charge of +1, as a scatterer of heat"], "method": {"programs": "VASP 6.6.1 for the forces, phono3py 4.13 for three-phonon scattering and the Boltzmann equation, FourPhonon 1.3 for four-phonon scattering, and our own scripts for the sum over the three lowest branches, isotope scattering (by Tamura's formula), relaxations, force constants and T-matrix", "steps": ["The defect's spin and starting structure were taken from a separate search of ours in VASP, among several structures. By that search's energies in r²SCAN, set against HSE06's band edges, this is its stable charge for Fermi levels from 0 to 1.27 eV above the valence-band top, in a gap of 1.36 eV.", "It was relaxed in r²SCAN in supercells of 64 and 216 sites, and from r²SCAN's structure in HSE06 and in PBEsol in 64, each at that method's own lattice constants, in a uniform background charge. Since one k-point can distort a defect in the small supercell, r²SCAN relaxed it there with 4 symmetric ones, and the force that one alone then leaves was taken out of the other two methods' relaxations. Its distances and stretching constants are given for the large supercell in r²SCAN, and for the small one in the other two.", "In each of those, force constants were calculated for the guest and its first neighbours, and for any far-moved or spin-bearing atoms and their neighbours, by moves of ±0.02 Å, with symmetry used for equivalent atoms. In r²SCAN's small supercell that was done for the nearest 17 atoms, out to about the second neighbours, and every method takes the outer ones' part from there. HSE06 and PBEsol take the change from the small supercell to the large one from r²SCAN. Further out, to about 11 Å, the change in the force constants comes from the defect's strain and the pure crystal's third-order constants.", "Each phonon's rate of scattering is the T-matrix's, which holds to all orders for one defect in an endless crystal (after Mingo and others, 2010). It's averaged over the defect's orientations, multiplied by the concentration, and added to the phonon's other rates. A rate that is given for a frequency is a weighted mean over the phonons within about 12% of it, each scaled to it as the fourth power (or within about 20% and as the square, for the pure crystal's). So near a sharp resonance it can be far from the rate at that very frequency. Mass and bonds interfere, so their separate parts don't add up to the whole. A resonance here is a frequency at which one scattering channel's phase shift rises through an odd multiple of π/2, where that channel scatters as strongly as it can. It may be sharp or very broad, and is counted only if the shift goes on by at least 0.1π before it falls back. The shifts are found with the crystal's spectrum smoothed over about 0.2% of its highest frequency, so a resonance that needs a sharper feature of that spectrum, such as a flat band's edge, isn't counted. In 200 tests on coarser grids of frequencies and wavevectors, 96% gave the same result within 3%. In the others the lowest resonance moved by up to 60%, or was found on only one grid.", "The pure crystal was relaxed in each method, at 0 K and with no thermal expansion. HSE06's was relaxed in r²SCAN with the hybrid's change in the forces and stress added, as found in a supercell of 64 atoms.", "Its harmonic force constants come from moving each atom by ±0.02 Å, in r²SCAN in a supercell of 216 atoms. HSE06's and PBEsol's are those, plus the method's own difference from r²SCAN in 64 atoms. Each supercell has one k-point, away from Γ, and a cutoff of 420 eV. The host's Ga has its d shell in the PAW core. The dipoles' long-range part has VASP's Born charges in PBEsol, and the electronic permittivity in r²SCAN from our DFT code. It's multiplied by 1.01 in HSE06 and 0.88 in PBEsol, as fitted to their distant force constants.", "Its third- and fourth-order constants were fitted to the forces in small, randomly shaken supercells, in r²SCAN and in PBEsol. HSE06 has no fit of its own. It takes r²SCAN's, with the third order multiplied by 1.03, the ratio of the two methods' cubic forces in one shaken supercell.", "The conductivity is the lattice's alone, with three-phonon, four-phonon and natural isotope scattering, and is a mean over directions unless one is named. Relaxation times were summed over a mesh of 29,791 wavevectors, except in the three lowest branches, which our own script summed over 6,000 distinct ones that crowd towards Γ. There the three- and four-phonon rates are interpolated, with the three-phonon ones near Γ calculated on meshes two and four times as fine. For longer waves than were calculated, both are taken to fall as the square of the frequency. What the full solution of the Boltzmann equation adds to the relaxation times' result was taken from a mesh of 9,261 wavevectors, and the tunnelling between branches was added."], "known_error": "This method missed our pass mark against measurements at 300 K. For 11 impurities that give few free carriers, r²SCAN's added thermal resistivity is typically off by a factor of 1.6, either way, where the mark was 1.5. The worst three are off by 2.5 to 3, and the conductivity itself typically by 22%. Of 21 pairs of their samples that differ clearly, 15 are in the right order. A twelfth impurity gave no result. It's much worse for dopants that give free carriers. For five in Si, 3C-SiC and GaN, the measured added resistivity is typically four times r²SCAN's, and can be far more, probably because the carriers' own scattering is left out. So these values aren't those of a crystal with that many free carriers. The change in the force constants is cut off beyond the nearest atoms, in every method alike. Against r²SCAN's own forces for a frozen sound wave, on ten dopants, that put the bonds' part of the scattering off by about 10% in the middle of the acoustic band, and by a typical factor of 1.5 (2.7 at worst) at the lowest frequencies tested, either way. Against published calculations of 12 defects, r²SCAN's added resistivity is within 40% for nine. For three shallow dopants it's about two to four times smaller than theirs, which we haven't explained."}, "results": {"r²SCAN": {"mean_conductivity_at_300_K_without_free_carriers_W_per_m_K": {"pure": 43.2, "1e17 per cm³": 43.1, "1e18 per cm³": 42.3, "1e19 per cm³": 37.1, "1e20 per cm³": 22.9, "1e21 per cm³": 9.55}, "defects_per_cm3_that_lower_it_by": {"a tenth": 6.3e+18, "half": 1.2e+20}, "with_1e20_defects_per_cm3": {"fall_at_300_K_percent": 47, "added_thermal_resistivity_at_300_K_m_K_per_kW": 21, "conductivity_at_300_K_with_part_of_the_scattering_W_per_m_K": {"the change of mass alone": 28.0, "the change of the bonds alone": 27.7}, "other_conductivities_W_per_m_K": {"at 200 K": {"pure": 70.5, "with_defects": 31.5}, "at 400 K": {"pure": 30.7, "with_defects": 18.2}, "at 600 K": {"pure": 19.0, "with_defects": 12.9}, "with boundaries that limit free paths to 20 nm, at 300 K": {"pure": 7.19, "with_defects": 5.34}, "with boundaries that limit free paths to 100 nm, at 300 K": {"pure": 16.6, "with_defects": 9.86}, "with boundaries that limit free paths to 1000 nm, at 300 K": {"pure": 31.2, "with_defects": 15.6}}, "below_which_half_of_the_heat_is_carried_by_relaxation_times_at_300_K": {"frequency_THz": {"pure": 1.8}, "free_path_nm": {"pure": 190}}, "mean_scattering_rates_of_phonons_at_300_K_per_ns": {"0.5 THz": {"by_the_defects": 0.091, "by_their_mass_alone": 0.029, "by_their_bonds_alone": 0.061, "in_the_pure_crystal": 2.2}, "1 THz": {"by_the_defects": 2.2, "by_their_mass_alone": 0.76, "by_their_bonds_alone": 1.3, "in_the_pure_crystal": 4.8}, "1.5 THz": {"by_the_defects": 40, "by_their_mass_alone": 14, "by_their_bonds_alone": 11, "in_the_pure_crystal": 9.0}, "2 THz": {"by_the_defects": 110, "by_their_mass_alone": 59, "by_their_bonds_alone": 58, "in_the_pure_crystal": 30}, "3 THz": {"by_the_defects": 46, "by_their_mass_alone": 22, "by_their_bonds_alone": 33, "in_the_pure_crystal": 49}, "4 THz": {"by_the_defects": 12, "by_their_mass_alone": 7.5, "by_their_bonds_alone": 4.7, "in_the_pure_crystal": 85}}}, "lowest_resonance": "none up to 4.7 THz, below which over 90% of the pure crystal's heat is carried", "the_guest's_neighbours": [{"to": "4 As", "distance_Å": 2.57, "stretching_constant_eV_per_Å2": 8.7}], "Ga's_neighbours_in_the_pure_crystal": [{"to": "4 As", "distance_Å": 2.46, "stretching_constant_eV_per_Å2": 5.9}], "principal_stiffnesses_against_moving_that_atom_alone_eV_per_Å2": {"Hf": [14.1, 14.1, 14.1], "Ga in the pure crystal": [9.6, 9.6, 9.6]}}, "HSE06": {"mean_conductivity_at_300_K_without_free_carriers_W_per_m_K": {"pure": 46.9, "1e17 per cm³": 46.8, "1e18 per cm³": 45.8, "1e19 per cm³": 39.5, "1e20 per cm³": 24.0, "1e21 per cm³": 9.92}, "defects_per_cm3_that_lower_it_by": {"a tenth": 5.2e+18, "half": 1.1e+20}, "with_1e20_defects_per_cm3": {"fall_at_300_K_percent": 49, "added_thermal_resistivity_at_300_K_m_K_per_kW": 20, "conductivity_at_300_K_with_part_of_the_scattering_W_per_m_K": {"the change of mass alone": 29.9, "the change of the bonds alone": 29.0}, "other_conductivities_W_per_m_K": {"at 200 K": {"pure": 76.5, "with_defects": 32.9}, "at 400 K": {"pure": 33.4, "with_defects": 19.1}, "at 600 K": {"pure": 20.8, "with_defects": 13.6}, "with boundaries that limit free paths to 20 nm, at 300 K": {"pure": 7.42, "with_defects": 5.44}, "with boundaries that limit free paths to 100 nm, at 300 K": {"pure": 17.3, "with_defects": 10.1}, "with boundaries that limit free paths to 1000 nm, at 300 K": {"pure": 33.3, "with_defects": 16.1}}, "below_which_half_of_the_heat_is_carried_by_relaxation_times_at_300_K": {"frequency_THz": {"pure": 1.8}, "free_path_nm": {"pure": 220}}, "mean_scattering_rates_of_phonons_at_300_K_per_ns": {"0.5 THz": {"by_the_defects": 0.091, "by_their_mass_alone": 0.028, "by_their_bonds_alone": 0.063, "in_the_pure_crystal": 1.9}, "1 THz": {"by_the_defects": 2.2, "by_their_mass_alone": 0.7, "by_their_bonds_alone": 1.3, "in_the_pure_crystal": 4.4}, "1.5 THz": {"by_the_defects": 43, "by_their_mass_alone": 12, "by_their_bonds_alone": 11, "in_the_pure_crystal": 7.9}, "2 THz": {"by_the_defects": 110, "by_their_mass_alone": 63, "by_their_bonds_alone": 65, "in_the_pure_crystal": 27}, "3 THz": {"by_the_defects": 49, "by_their_mass_alone": 22, "by_their_bonds_alone": 36, "in_the_pure_crystal": 50}, "4 THz": {"by_the_defects": 11, "by_their_mass_alone": 6.5, "by_their_bonds_alone": 4.4, "in_the_pure_crystal": 70}}}, "lowest_resonance": {"frequency_THz": 1.8}, "the_guest's_neighbours": [{"to": "4 As", "distance_Å": 2.57, "stretching_constant_eV_per_Å2": 8.8}], "Ga's_neighbours_in_the_pure_crystal": [{"to": "4 As", "distance_Å": 2.45, "stretching_constant_eV_per_Å2": 6.1}], "principal_stiffnesses_against_moving_that_atom_alone_eV_per_Å2": {"Hf": [14.0, 14.0, 14.0], "Ga in the pure crystal": [10.0, 10.0, 10.0]}}, "PBEsol": {"mean_conductivity_at_300_K_without_free_carriers_W_per_m_K": {"pure": 36.9, "1e17 per cm³": 36.8, "1e18 per cm³": 35.9, "1e19 per cm³": 30.8, "1e20 per cm³": 19.4, "1e21 per cm³": 8.55}, "defects_per_cm3_that_lower_it_by": {"a tenth": 4.8e+18, "half": 1.2e+20}, "with_1e20_defects_per_cm3": {"fall_at_300_K_percent": 48, "added_thermal_resistivity_at_300_K_m_K_per_kW": 25, "conductivity_at_300_K_with_part_of_the_scattering_W_per_m_K": {"the change of mass alone": 24.5, "the change of the bonds alone": 22.3}, "other_conductivities_W_per_m_K": {"at 200 K": {"pure": 61.0, "with_defects": 27.0}, "at 400 K": {"pure": 26.2, "with_defects": 15.2}, "at 600 K": {"pure": 16.1, "with_defects": 10.7}, "with boundaries that limit free paths to 20 nm, at 300 K": {"pure": 6.14, "with_defects": 4.55}, "with boundaries that limit free paths to 100 nm, at 300 K": {"pure": 13.6, "with_defects": 8.07}, "with boundaries that limit free paths to 1000 nm, at 300 K": {"pure": 25.8, "with_defects": 12.7}}, "below_which_half_of_the_heat_is_carried_by_relaxation_times_at_300_K": {"frequency_THz": {"pure": 1.6}, "free_path_nm": {"pure": 250}}, "mean_scattering_rates_of_phonons_at_300_K_per_ns": {"0.5 THz": {"by_the_defects": 0.15, "by_their_mass_alone": 0.037, "by_their_bonds_alone": 0.11, "in_the_pure_crystal": 1.9}, "1 THz": {"by_the_defects": 4.2, "by_their_mass_alone": 1.1, "by_their_bonds_alone": 2.6, "in_the_pure_crystal": 5.0}, "1.5 THz": {"by_the_defects": 120, "by_their_mass_alone": 32, "by_their_bonds_alone": 31, "in_the_pure_crystal": 11}, "2 THz": {"by_the_defects": 94, "by_their_mass_alone": 39, "by_their_bonds_alone": 76, "in_the_pure_crystal": 44}, "3 THz": {"by_the_defects": 46, "by_their_mass_alone": 20, "by_their_bonds_alone": 36, "in_the_pure_crystal": 70}, "4 THz": {"by_the_defects": 18, "by_their_mass_alone": 11, "by_their_bonds_alone": 7.3, "in_the_pure_crystal": 130}}}, "lowest_resonance": {"frequency_THz": 1.6}, "the_guest's_neighbours": [{"to": "4 As", "distance_Å": 2.56, "stretching_constant_eV_per_Å2": 8.6}], "Ga's_neighbours_in_the_pure_crystal": [{"to": "4 As", "distance_Å": 2.46, "stretching_constant_eV_per_Å2": 5.9}], "principal_stiffnesses_against_moving_that_atom_alone_eV_per_Å2": {"Hf": [13.4, 13.4, 13.4], "Ga in the pure crystal": [9.3, 9.3, 9.3]}}}, "agreement": "At 300 K, 1e20 of these defects per cm³ lower the mean conductivity by 47% in r²SCAN, 49% in HSE06 and 48% in PBEsol. So the methods roughly agree on the added resistivity, whose largest value is 1.21 times the smallest. Beside that of the Ga that it replaces, the guest's mean stiffness is 47% higher in r²SCAN, 40% higher in HSE06 and 44% higher in PBEsol. In every method the changes of mass and of the bonds scatter about equally. The lowest resonance is at 1.8 THz in HSE06 and 1.6 THz in PBEsol, but r²SCAN has none in the range that was searched.", "structure": {"host": {"cell_in_Å": {"r²SCAN": {"a": 5.672}, "HSE06": {"a": 5.667}, "PBEsol": {"a": 5.683}}, "sites_in_r²SCAN": [["Ga", "4a", 0.0, 0.0, 0.0], ["As", "4c", 0.25, 0.25, 0.25]], "starting_structure": "a measured one from the Crystallography Open Database"}, "the_guest's_place_in_r²SCAN_as_fractions_of_the_cell": [0.0, 0.0, 0.0], "nearby_atoms_in_r²SCAN_in_Å_from_the_guest_with_x_along_a_and_y_in_the_plane_of_a_and_b": [["Hf", 0.0, 0.0, 0.0], ["As", 1.48, 1.48, 1.48], ["As", -1.48, -1.48, 1.48], ["As", -1.48, 1.48, -1.48], ["As", 1.48, -1.48, -1.48], ["Ga", 2.88, 2.88, -0.02], ["Ga", -2.88, -2.88, -0.02], ["Ga", -2.88, -0.02, -2.88], ["Ga", 0.02, 2.88, -2.88], ["Ga", 2.88, -0.02, 2.88], ["Ga", 0.02, -2.88, 2.88], ["Ga", 2.88, -2.88, 0.02], ["Ga", -0.02, -2.88, -2.88], ["Ga", 2.88, 0.02, -2.88], ["Ga", -2.88, 2.88, 0.02], ["Ga", -2.88, 0.02, 2.88], ["Ga", -0.02, 2.88, 2.88]]}, "notes": {"on all the methods": ["These values are for this defect alone, spread at random, with no clusters or precipitates. The higher concentrations may be far more than the crystal can dissolve.", "A charged defect comes with free carriers or with other defects that balance its charge, and their own scattering is left out, as is any heat that carriers conduct. For a shallow dopant, the free carriers can scatter more than the dopant does.", "The charge's pull on the ions is included only within the supercell. In 16 tests in r²SCAN, carrying it on to 11 Å by Coulomb's law typically raised the added resistivity by about 10% (from −4 to +21%), so it's probably a little low here, unless other charges screen that pull. The rates at the lowest frequencies typically rose by half, and at most nearly threefold, while some others fell. In 56 more tests it moved the lowest resonance by over 10% in about a tenth, and at most by a factor of two.", "Spin–orbit coupling is left out.", "In r²SCAN, the added resistivity at 1e20 per cm³ changes by 1.1% without the finest mesh of wavevectors, by relaxation times, and by 4.4% if the second neighbours' own force constants come from the strain alone.", "In the small supercell, one k-point leaves a force of up to 0.11 eV/Å in r²SCAN on the structure that was relaxed with several. So the defect feels its periodic images strongly there, and the other methods' differences from r²SCAN are less sure.", "The pure crystal's own force constants and scattering rates were calculated once beforehand, in 113 core-hours, which the runs below leave out.", "VASP prints its BRMIX warning once in a charged cell's first, rough run, since that starts from neutral atoms' density. That one is harmless."], "on r²SCAN": ["Left free, it lost some of the symmetry of r²SCAN's structure in the small supercell, but gained under 1 meV by that. The single k-point lacks that symmetry too and is the likely cause, so it was relaxed again with the symmetry held, and that is the structure used."]}, "run_times": ["r²SCAN relaxation in VASP, 3 runs (64 to 216 atoms): 317 to 872 s each on 32 vCPUs (AMD EPYC).", "r²SCAN relaxation in VASP (64 atoms): 60 s on 16 vCPUs (AMD EPYC).", "r²SCAN force constants in VASP (64 atoms): 628 s on 16 vCPUs (AMD EPYC).", "the change in the force constants, and the supercell's stability, 4 runs: 2 s each on 4 vCPUs (AMD EPYC).", "r²SCAN force constants in VASP, 2 runs (216 atoms): 868 to 1,205 s each on 32 vCPUs (Intel Xeon).", "the T-matrix, and the Boltzmann equation in phono3py, 3 runs: 341 to 402 s each on 16 vCPUs (AMD EPYC, Intel Xeon).", "the scattering's phase shifts, for any resonances, 3 runs: 66 to 92 s each on 16 vCPUs (AMD EPYC).", "HSE06 relaxation in VASP (64 atoms): 288 s on 16 vCPUs (AMD EPYC).", "HSE06 force constants in VASP (64 atoms): 1,753 s on 16 vCPUs (AMD EPYC).", "PBEsol relaxation in VASP (64 atoms): 83 s on 16 vCPUs (AMD EPYC).", "PBEsol force constants in VASP (64 atoms): 190 s on 16 vCPUs (AMD EPYC)."]}